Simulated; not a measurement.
{"formula": "GeIrS3", "space_group": "P2_1/m", "property": "Bader charges", "method": {"name": "r²SCAN+rVV10, with Bader's analysis of the density", "program": "our DFT code", "known_error": "In our tests on over 100 crystals, our DFT code's and VASP's mean charges of an element differed by 0.01 e in the median, and by about 0.3 e at most, in perchlorates, where our DFT code's match a calculation with all the electrons."}, "notes": ["Sites are numbered by element in the order of the structure's list, and are given only where an element's atoms differ by 0.05 e or more.", "A Bader charge is not an oxidation state: in a salt it's usually smaller, and in an alloy it also counts how the atoms share the space.", "Our own script averages the atoms' charges, and gives any maximum of the density on a bond between two like atoms of a non-metal or metalloid to those atoms.", "Electrons between the atoms, as in an electride, count as an atom's unless the density has a maximum there.", "The values leave out spin–orbit coupling."], "values": {"mean_charges_e": {"Ge": 1.04, "Ir": 0.6, "S": -0.54}, "charges_of_unlike_sites_e": {"S1": -0.62, "S2": -0.5, "S3": -0.51}, "mean_basin_volumes_Å3": {"Ge": 14.2, "Ir": 15.4, "S": 21.3}}, "structure": {"cell": {"a": 6.128, "b": 3.544, "c": 8.623, "beta": 91.56}, "sites": [["Ge", "2e", 0.0825, 0.25, 0.201], ["Ir", "2e", 0.4199, 0.25, 0.8254], ["S", "2e", 0.0936, 0.25, 0.6714], ["S", "2e", 0.4273, 0.25, 0.3185], ["S", "2e", 0.7099, 0.25, 0.0165]], "relaxed_in": "r²SCAN+rVV10", "starting_structure": "a calculated one from the Alexandria database"}, "ground_state": {"method": "r²SCAN+rVV10", "program": "our DFT code", "energy_above_hull_meV_per_atom": 107, "magnetic_order": "none"}, "run_times": {"this_property": ["Our DFT code, r²SCAN+rVV10 single point with Bader charges (10 atoms, 448 k-points): 11 s on 16 vCPUs (AMD EPYC)."]}}